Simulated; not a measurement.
{"formula": "Ca4PdAu", "space_group": "P4/mmm", "property": "orbital make-up of the electronic states", "method": {"name": "r²SCAN, with Löwdin's projections of the states", "program": "our DFT code", "known_error": "In our tests on 61 crystals, our DFT code and VASP agreed within 0.05 eV on a centre and 1 point on a share nine times in ten, but another choice of orbitals often changes a share by 10 to 60% of itself, and typically moves a centre by 0.1 eV, or by 0.3 for an early metal's d and 0.7 for a metal's p."}, "notes": ["Our DFT code projects the states on free atoms' orbitals, made orthogonal by Löwdin's method, and our own script averages over energy, so counts and shares are approximate.", "A shell's centre is the mean energy of the middle 80% of its filled states, over all its element's atoms, and its marks are the means around their 10% and 90% points. Its count includes its share of the bonds, so a formally empty shell has one too.", "Energies are from the Fermi level, and states are counted down to −12 eV. A shell may have gaps between its marks, so its centre is a mean and needn't be a level. Weight in a distant band can pull a mark far out, and the centre too.", "Densities of states are of both spins, and are converged to about 5%, except beside narrow peaks and in dips. Those at the Fermi level are averaged over about 0.1 eV, so beside a steep edge they take in its tail.", "The empty d shell of Ca is projected on for the shares, and not for the counts.", "The d shell of Ca is wide enough to take in part of the neighbours' states, so its weight at the Fermi level can be too high.", "These states are calculated without spin–orbit coupling, which would split Au 5d."], "caution": "Some of these results are doubtful; see the notes after them.", "values": {"filled_shells": {"Pd 4d": {"electrons_per_atom": 9.7, "centre_eV": -3.1, "lower_mark_eV": -3.2, "upper_mark_eV": -3.0}, "Au 5d": {"electrons_per_atom": 9.9, "centre_eV": -5.05, "lower_mark_eV": -5.1, "upper_mark_eV": -4.9}}, "states_at_the_fermi_level_per_eV_per_atom": 0.42, "mean_states_per_eV_per_atom_in_ranges_from_the_fermi_level": {"−1.5 to 0 eV": 0.5, "−0.3 to 0 eV": 0.41, "0 to 0.3 eV": 0.47, "0 to 1.5 eV": 0.84}, "shares_at_the_fermi_level_percent": {"Ca 3d": 47, "Pd 4d": 2, "Au 5d": 1, "the rest": 51}, "states_at_the_fermi_level_per_eV_per_atom_of_its_element": {"Ca 3d": 0.29, "Pd 4d": 0.043, "Au 5d": 0.021}}, "structure": {"cell": {"a": 5.021, "c": 7.122}, "sites": [["Ca", "4i", 0, 0.5, 0.2464], ["Pd", "1a", 0, 0, 0], ["Au", "1d", 0.5, 0.5, 0.5]], "relaxed_in": "r²SCAN", "starting_structure": "a calculated one from the Alexandria database"}, "ground_state": {"method": "r²SCAN", "program": "our DFT code", "energy_above_hull_meV_per_atom": 55, "magnetic_order": "none"}, "notes_on_the_results": {"notes": ["Within 1.5 eV of the Fermi level the density of states, per eV and atom and averaged over about 0.1 eV, is highest (1.42) at +0.55 eV. It stays above half of that from +0.28 to +1.13 eV. Within 1.5 eV of the Fermi level it is lowest (0.22) at −0.65 eV.", "The rest of the states lies in shells that aren't named, such as most elements' outer s, or in no orbital, as between the atoms. At the Fermi level it is so large that the named shells are a poor description. Most metals' empty p shells aren't projected on, so their neighbours' counts and shares take in part of that weight.", "The remaining notes are on the crystal's structure and ground state.", "Another structure of this formula, one from Alexandria in space group C2/c, lies 37 meV per atom below the crystal."]}, "run_times": {"this_property": ["Our DFT code, r²SCAN single point with density of states, 2 runs (6 atoms, 245 k-points, 1,521-point k-mesh for the density of states): 25 to 50 s each on 4 vCPUs.", "Of these, the runs added for the analysis of the shells (methods run: r²SCAN) used 3.3 vCPU-minutes.", "Of these, the runs added for the analysis of the Fermi level (methods run: r²SCAN) used 1.7 vCPU-minutes.", "A calculation may also rest on runs that weren't added for it."]}}